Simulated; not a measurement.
{"material": "amorphous Mg₀.₇Sc₀.₃O₁.₁₅ on monolayer WSe₂", "family": "amorphous insulators on monolayer channels", "design": {"channel": "WSe2", "host": "Mg", "guest": "Sc", "share": 0.3, "nitrogen": 0}, "what": "one cell of amorphous Mg₀.₇Sc₀.₃O₁.₁₅", "formula": "Mg42Sc18O69", "method": "Quenched from the melt with the learned potential PET-MAD, which also gave the vibrations, and relaxed with its cell in r²SCAN (our DFT code). The gap with vibrations is from one snapshot, so its difference from the gap at rest is noisy. A gap is at Γ. It passes over one filled level for every 20 anions, and up to as many empty ones that are spread over fewer than ten atoms. The optical permittivity is from r²SCAN in VASP.", "check_against_measurements": {"summary": "This method failed its check, against 20 barriers for holes by photoemission on MoS₂ and WS₂ of one or more layers. A change of insulator was 1.31 eV off (root mean square), where 0.5 was allowed and predicting no change gives 1.28. The values were 1.0 eV off, and the worst, one each of TiO₂ and ZnO, 2.5 eV. Three changes of channel on silica were 0.95 eV off, against 0.57. Six conduction edges by internal photoemission were from 0.4 eV too low to 1.4 eV too high. These figures are from before hydrogen was tethered to the anions in the melt. The channel's gap, which the barrier for electrons subtracts, is unchecked, as are the density, the permittivity and the bonds.", "properties": {}}, "caveats": ["By our own rule, a cell is partly crystallised if its cations' strongest Bragg peak is over half a perfect crystal's. Glassy ones have 0.15 to 0.4 of it, and some lie between.", "The hybrid's gaps of these glasses can miss those of real films by about 2 eV either way. Silica's is 9.9 eV against a measured 8.9 (Afanas'ev and Stesmans, 2000)."], "quench_ps": 14.1, "partly_crystallised": false, "density_g_cm3": 3.192, "optical_permittivity_zz": 3.311, "gap_ev": {"r2scan": 4.055, "hse06": 5.023, "dielectric_dependent_pbe0": 6.241, "dielectric_dependent_pbe0_with_vibrations": 5.959}, "cations": {"Mg": {"anions_around": 4.571, "median_bond_angstrom": 2.013}, "Sc": {"anions_around": 5.722, "median_bond_angstrom": 2.106}}, "largest_force_left_ev_angstrom": 0.02, "structure_from_learned_potential": {"lattice_angstrom": [[11.509, 0.0, 0.0], [0.0, 11.509, 0.0], [0.0, 0.0, 11.509]], "sites_fractional": [["O", 0.6625, 0.8861, 0.6591], ["Sc", 0.2351, 0.3615, 0.1671], ["O", 0.5231, 0.7291, 0.7598], ["Mg", 0.9508, 0.3983, 0.14], ["O", 0.8792, 0.5577, 0.1082], ["O", 0.4622, 0.5033, 0.8404], ["O", 0.1294, 0.9417, 0.0056], ["O", 0.469, 0.1476, 0.5301], ["Mg", 0.9193, 0.2448, 0.9052], ["Mg", 0.4623, 0.9958, 0.4539], ["O", 0.6913, 0.5639, 0.6799], ["O", 0.3595, 0.2738, 0.7524], ["O", 0.9673, 0.8183, 0.135], ["O", 0.3192, 0.4453, 0.3081], ["Sc", 0.7959, 0.8966, 0.7849], ["O", 0.8737, 0.2737, 0.7441], ["Mg", 0.668, 0.3365, 0.0082], ["O", 0.1653, 0.486, 0.799], ["Mg", 0.5015, 0.4473, 0.2222], ["Mg", 0.2486, 0.8235, 0.3684], ["Mg", 0.2553, 0.0987, 0.3164], ["Mg", 0.4352, 0.5125, 0.4254], ["Sc", 0.6175, 0.0225, 0.2451], ["Mg", 0.9509, 0.3843, 0.405], ["Mg", 0.3965, 0.4094, 0.9721], ["Mg", 0.7181, 0.5936, 0.1408], ["O", 0.2677, 0.6541, 0.6536], ["Mg", 0.8373, 0.8535, 0.2506], ["Sc", 0.5334, 0.9124, 0.7712], ["Mg", 0.3714, 0.7095, 0.5338], ["O", 0.9107, 0.5025, 0.7509], ["O", 0.7955, 0.4638, 0.4235], ["O", 0.3455, 0.5641, 0.0688], ["O", 0.2597, 0.9408, 0.2532], ["Mg", 0.8131, 0.1522, 0.3936], ["O", 0.7678, 0.1925, 0.9796], ["O", 0.2308, 0.3312, 0.9806], ["O", 0.0833, 0.1698, 0.8552], ["O", 0.8813, 0.2933, 0.2675], ["Mg", 0.5169, 0.223, 0.383], ["Sc", 0.9896, 0.8265, 0.9563], ["O", 0.2689, 0.6562, 0.4092], ["O", 0.0844, 0.4757, 0.5131], ["O", 0.6241, 0.6816, 0.0175], ["Mg", 0.6283, 0.1016, 0.9385], ["Mg", 0.5992, 0.1697, 0.6336], ["Mg", 0.29, 0.6006, 0.2464], ["Mg", 0.8668, 0.6473, 0.6741], ["O", 0.4409, 0.0878, 0.288], ["Mg", 0.8528, 0.1606, 0.6278], ["O", 0.5163, 0.25, 0.9595], ["O", 0.6614, 0.9232, 0.8966], ["O", 0.9847, 0.6442, 0.3479], ["O", 0.9978, 0.1478, 0.0923], ["Sc", 0.2274, 0.899, 0.6317], ["O", 0.537, 0.8379, 0.188], ["Sc", 0.0947, 0.6545, 0.4841], ["O", 0.3519, 0.8765, 0.5039], ["O", 0.7887, 0.7308, 0.5371], ["Sc", 0.2733, 0.9005, 0.9057], ["Mg", 0.6479, 0.8601, 0.0529], ["O", 0.4769, 0.6168, 0.2577], ["Mg", 0.8225, 0.6325, 0.3999], ["Mg", 0.7195, 0.3551, 0.2923], ["Mg", 0.0268, 0.1911, 0.2537], ["O", 0.5589, 0.0887, 0.7782], ["O", 0.7235, 0.4676, 0.9064], ["Sc", 0.1251, 0.6653, 0.7777], ["O", 0.5241, 0.65, 0.4903], ["Mg", 0.3798, 0.6425, 0.7887], ["O", 0.12, 0.8374, 0.4792], ["O", 0.6673, 0.1809, 0.3037], ["O", 0.1003, 0.3389, 0.3031], ["O", 0.7558, 0.9596, 0.1457], ["O", 0.233, 0.1824, 0.1686], ["O", 0.0583, 0.6542, 0.9563], ["O", 0.9421, 0.2389, 0.5052], ["O", 0.1818, 0.7224, 0.1887], ["Mg", 0.9953, 0.3766, 0.6632], ["O", 0.9665, 0.3933, 0.9688], ["O", 0.6567, 0.4321, 0.1531], ["O", 0.1269, 0.0385, 0.6127], ["Mg", 0.1285, 0.8854, 0.1651], ["Mg", 0.3361, 0.2408, 0.5884], ["Sc", 0.0345, 0.0238, 0.7697], ["O", 0.2575, 0.2154, 0.4416], ["Mg", 0.8556, 0.0637, 0.0531], ["O", 0.8576, 0.9644, 0.3871], ["O", 0.3595, 0.8221, 0.0395], ["O", 0.6226, 0.3395, 0.6531], ["O", 0.3615, 0.4249, 0.5592], ["Sc", 0.4188, 0.1731, 0.0955], ["Mg", 0.2211, 0.4781, 0.6417], ["Mg", 0.1981, 0.2982, 0.8062], ["O", 0.4116, 0.339, 0.1356], ["Mg", 0.7341, 0.9384, 0.5096], ["O", 0.6022, 0.9165, 0.3981], ["Mg", 0.2318, 0.684, 0.0281], ["Mg", 0.7568, 0.4065, 0.7473], ["Mg", 0.4194, 0.1533, 0.8436], ["O", 0.3241, 0.078, 0.9665], ["O", 0.5378, 0.0424, 0.0823], ["O", 0.3541, 0.9405, 0.7529], ["Mg", 0.4718, 0.3954, 0.7107], ["Mg", 0.612, 0.5944, 0.8562], ["Sc", 0.0048, 0.9631, 0.4821], ["O", 0.264, 0.7248, 0.8706], ["Mg", 0.4021, 0.9367, 0.1577], ["O", 0.5576, 0.3935, 0.3845], ["O", 0.1172, 0.8709, 0.7849], ["Sc", 0.154, 0.1323, 0.0156], ["Sc", 0.4706, 0.6938, 0.0977], ["O", 0.9089, 0.976, 0.9003], ["Mg", 0.6594, 0.4467, 0.5238], ["Sc", 0.8838, 0.541, 0.9217], ["O", 0.7246, 0.1124, 0.5375], ["O", 0.0772, 0.0762, 0.3711], ["Sc", 0.0186, 0.6437, 0.1774], ["Mg", 0.1213, 0.4663, 0.9632], ["O", 0.8627, 0.7437, 0.836], ["O", 0.1129, 0.4932, 0.1353], ["Mg", 0.5809, 0.7492, 0.3312], ["Mg", 0.1062, 0.1822, 0.5185], ["Sc", 0.6318, 0.7093, 0.6131], ["O", 0.0273, 0.6831, 0.6374], ["O", 0.9007, 0.9915, 0.6565], ["O", 0.1544, 0.303, 0.6371], ["Sc", 0.2127, 0.3815, 0.4261], ["O", 0.7397, 0.7086, 0.2722]]}, "structure_after_r2scan": {"lattice_angstrom": [[11.691, -0.203, 0.074], [-0.203, 11.239, -0.08], [0.074, -0.08, 11.62]], "sites_fractional": [["O", 0.6655, 0.8879, 0.6633], ["Sc", 0.233, 0.3665, 0.1702], ["O", 0.5282, 0.7276, 0.763], ["Mg", 0.9435, 0.3716, 0.1148], ["O", 0.8741, 0.5492, 0.1011], ["O", 0.4572, 0.5071, 0.8472], ["O", 0.1322, 0.9451, 0.0295], ["O", 0.4728, 0.1473, 0.5284], ["Mg", 0.9185, 0.2455, 0.8819], ["Mg", 0.4487, 0.9952, 0.4478], ["O", 0.679, 0.5583, 0.6762], ["O", 0.3609, 0.2719, 0.7499], ["O", 0.9635, 0.8096, 0.1432], ["O", 0.3148, 0.4405, 0.3167], ["Sc", 0.7943, 0.9058, 0.7999], ["O", 0.8868, 0.2904, 0.721], ["Mg", 0.6681, 0.3439, 0.001], ["O", 0.1525, 0.4823, 0.7901], ["Mg", 0.5064, 0.4429, 0.2253], ["Mg", 0.2464, 0.8219, 0.3724], ["Mg", 0.2539, 0.097, 0.3064], ["Mg", 0.4376, 0.5107, 0.426], ["Sc", 0.6157, 0.0226, 0.2448], ["Mg", 0.9585, 0.4186, 0.3816], ["Mg", 0.3913, 0.4123, 0.9755], ["Mg", 0.7196, 0.5932, 0.1383], ["O", 0.2758, 0.6671, 0.665], ["Mg", 0.832, 0.854, 0.2439], ["Sc", 0.5341, 0.9111, 0.7727], ["Mg", 0.3738, 0.7118, 0.5365], ["O", 0.9177, 0.5323, 0.744], ["O", 0.7925, 0.4555, 0.4298], ["O", 0.3359, 0.561, 0.0797], ["O", 0.2777, 0.933, 0.2582], ["Mg", 0.8127, 0.147, 0.391], ["O", 0.7691, 0.1999, 0.9697], ["O", 0.2281, 0.3309, 0.9748], ["O", 0.0832, 0.1682, 0.8488], ["O", 0.8831, 0.2965, 0.2701], ["Mg", 0.5242, 0.2213, 0.3844], ["Sc", 0.9951, 0.8347, 0.9708], ["O", 0.2644, 0.6549, 0.4189], ["O", 0.0883, 0.48, 0.5227], ["O", 0.6227, 0.6797, 0.0202], ["Mg", 0.6247, 0.1058, 0.9388], ["Mg", 0.6016, 0.165, 0.6327], ["Mg", 0.2923, 0.6015, 0.2565], ["Mg", 0.8884, 0.6814, 0.671], ["O", 0.4439, 0.0965, 0.2839], ["Mg", 0.8626, 0.1572, 0.6199], ["O", 0.5175, 0.253, 0.9602], ["O", 0.6552, 0.9282, 0.9003], ["O", 0.9767, 0.597, 0.3455], ["O", 0.9961, 0.1849, 0.087], ["Sc", 0.2259, 0.8759, 0.6514], ["O", 0.5397, 0.8373, 0.1895], ["Sc", 0.0894, 0.6568, 0.4721], ["O", 0.3359, 0.8776, 0.5115], ["O", 0.7946, 0.7311, 0.5382], ["Sc", 0.2714, 0.9023, 0.919], ["Mg", 0.6445, 0.8646, 0.0526], ["O", 0.474, 0.6142, 0.2611], ["Mg", 0.817, 0.6286, 0.4005], ["Mg", 0.724, 0.3557, 0.2928], ["Mg", 0.022, 0.1931, 0.2578], ["O", 0.5565, 0.0901, 0.7787], ["O", 0.7249, 0.4729, 0.8976], ["Sc", 0.1202, 0.6659, 0.7872], ["O", 0.5239, 0.6587, 0.4897], ["Mg", 0.3812, 0.6518, 0.7986], ["O", 0.0865, 0.8261, 0.4133], ["O", 0.6713, 0.1813, 0.3068], ["O", 0.1046, 0.3359, 0.3119], ["O", 0.7558, 0.9663, 0.1441], ["O", 0.238, 0.1849, 0.1634], ["O", 0.0523, 0.6531, 0.961], ["O", 0.9656, 0.1596, 0.4818], ["O", 0.1756, 0.7143, 0.1984], ["Mg", 0.0159, 0.408, 0.6799], ["O", 0.9617, 0.3979, 0.9457], ["O", 0.6573, 0.4279, 0.1538], ["O", 0.1236, 0.01, 0.6123], ["Mg", 0.1181, 0.8944, 0.1987], ["Mg", 0.3459, 0.2417, 0.5847], ["Sc", 0.0342, 0.0155, 0.7703], ["O", 0.2505, 0.1971, 0.4479], ["Mg", 0.8557, 0.0797, 0.054], ["O", 0.845, 0.9615, 0.3811], ["O", 0.3665, 0.8178, 0.0391], ["O", 0.6229, 0.3353, 0.657], ["O", 0.3692, 0.4284, 0.5632], ["Sc", 0.4184, 0.175, 0.0968], ["Mg", 0.2334, 0.4901, 0.6412], ["Mg", 0.2022, 0.2966, 0.8015], ["O", 0.4085, 0.3452, 0.1333], ["Mg", 0.7266, 0.9403, 0.5089], ["O", 0.5922, 0.9193, 0.4007], ["Mg", 0.2312, 0.6863, 0.0416], ["Mg", 0.7639, 0.4165, 0.7368], ["Mg", 0.4206, 0.1562, 0.8442], ["O", 0.3221, 0.0813, 0.9649], ["O", 0.5382, 0.0441, 0.083], ["O", 0.3525, 0.9265, 0.7621], ["Mg", 0.4785, 0.3981, 0.7164], ["Mg", 0.612, 0.5954, 0.8546], ["Sc", 0.003, 0.9737, 0.4428], ["O", 0.2566, 0.7155, 0.8823], ["Mg", 0.4077, 0.9338, 0.1581], ["O", 0.5577, 0.3948, 0.3846], ["O", 0.1184, 0.8689, 0.8112], ["Sc", 0.1521, 0.1397, 0.0155], ["Sc", 0.4708, 0.689, 0.1004], ["O", 0.9137, 0.9815, 0.9163], ["Mg", 0.6563, 0.4403, 0.5266], ["Sc", 0.8846, 0.552, 0.9186], ["O", 0.7283, 0.1169, 0.5374], ["O", 0.0777, 0.0398, 0.3013], ["Sc", 0.0143, 0.6306, 0.1756], ["Mg", 0.1171, 0.4629, 0.9598], ["O", 0.8659, 0.7523, 0.8378], ["O", 0.0986, 0.4755, 0.1301], ["Mg", 0.5792, 0.7487, 0.3327], ["Mg", 0.1169, 0.1682, 0.5487], ["Sc", 0.6353, 0.7085, 0.6148], ["O", 0.0541, 0.7185, 0.6327], ["O", 0.8903, 0.0003, 0.6839], ["O", 0.1617, 0.3066, 0.6346], ["Sc", 0.2078, 0.371, 0.436], ["O", 0.7371, 0.7046, 0.2751]]}, "run_times": ["r²SCAN and HSE06 on the channel in our DFT code, 2 runs (3 to 12 atoms): 24 to 45 s each on 16 vCPUs (AMD EPYC, Intel Xeon).", "melt, quench and vibrations of the glass with PET-MAD, 6 runs (129 atoms): 1,053 to 1,224 s each on 4 vCPUs (Intel Xeon).", "r²SCAN relaxation of the glass in our DFT code, 6 runs (129 atoms): 95 to 346 s each on 16 vCPUs (AMD EPYC, Intel Xeon).", "levels of the glass in our DFT code, once with HSE06 and twice with dielectric-dependent PBE0, 6 runs (129 atoms): 349 to 527 s each on 16 vCPUs (AMD EPYC).", "melt and quench of the film with PET-MAD, 16 runs (156 atoms): 1,357 to 3,594 s each on 4 vCPUs (AMD EPYC, Intel Xeon).", "relaxation of the sheet on the film with PET-MAD and D3, 16 runs (192 atoms): 542 to 952 s each on 4 vCPUs (AMD EPYC).", "r²SCAN+rVV10 relaxation of the stack in our DFT code, 16 runs (192 atoms): 79 to 324 s each on 16 vCPUs (AMD EPYC, Intel Xeon)."]}